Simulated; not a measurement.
{"formula": "GaRhO4", "space_group": "P2_1/c", "property": "orbital make-up of the electronic states", "method": {"name": "r²SCAN, with Löwdin's projections of the states", "program": "our DFT code", "known_error": "In our tests on 61 crystals, our DFT code and VASP agreed within 0.05 eV on a centre and 1 point on a share nine times in ten, but another choice of orbitals often changes a share by 10 to 60% of itself, and typically moves a centre by 0.1 eV, or by 0.3 for an early metal's d and 0.7 for a metal's p."}, "notes": ["Our DFT code projects the states on free atoms' orbitals, made orthogonal by Löwdin's method, and our own script averages over energy, so counts and shares are approximate.", "A shell's centre is the mean energy of the middle 80% of its filled states, over all its element's atoms, and its marks are the means around their 10% and 90% points. Its count includes its share of the bonds, so a formally empty shell has one too.", "What a shell has below the lowest energy that is counted, as in the 2s bands of N, O and F, is left out, so its count can be short.", "Energies are from the Fermi level, and states are counted down to −12 eV, or −17 for Ga 4s. A shell may have gaps between its marks, so its centre is a mean and needn't be a level. Weight in a distant band can pull a mark far out, and the centre too.", "Densities of states are of both spins, and are converged to about 5%, except beside narrow peaks and in dips. Those at the Fermi level are averaged over about 0.1 eV, so beside a steep edge they take in its tail.", "The rest of the states lies in shells that aren't named, such as most elements' outer s, or in no orbital, as between the atoms. Most metals' empty p shells aren't projected on, so their neighbours' counts and shares take in part of that weight.", "The remaining notes are on the crystal's structure and ground state.", "Without a U, r²SCAN can turn an insulating oxide or halide with moments into a metal.", "r²SCAN can give a metal moments that are too large, or that the real one lacks, and can choose the wrong order."], "caution": "The crystal's structure or ground state is in some doubt; see the notes after the results.", "structure": {"cell": {"a": 5.465, "b": 4.495, "c": 5.409, "beta": 112.3}, "sites": [["Ga", "2a", 0, 0, 0], ["Rh", "2d", 0.5, 0, 0.5], ["O", "4e", 0.155, 0.1909, 0.3477], ["O", "4e", 0.3497, 0.7023, 0.6571]], "relaxed_in": "r²SCAN", "starting_structure": "a calculated one from the Alexandria database"}, "values": {"filled_shells": {"Ga 4s": {"electrons_per_atom": 0.5, "centre_eV": -6.07, "lower_mark_eV": -7.8, "upper_mark_eV": -2.2}, "Ga 4p": {"electrons_per_atom": 0.7, "centre_eV": -4.3, "lower_mark_eV": -6.8, "upper_mark_eV": -1.5}, "Rh 4d": {"electrons_per_atom": 6.7, "centre_eV": -3.8, "lower_mark_eV": -7.0, "upper_mark_eV": -0.6}, "O 2p": {"electrons_per_atom": 4.8, "centre_eV": -3.28, "lower_mark_eV": -6.6, "upper_mark_eV": -0.8}}, "states_at_the_fermi_level_per_eV_per_atom": 0.11, "mean_states_per_eV_per_atom_in_ranges_from_the_fermi_level": {"−1.5 to 0 eV": 0.67, "−0.3 to 0 eV": 0.39, "0 to 0.3 eV": 0.13, "0 to 1.5 eV": 0.22}, "shares_at_the_fermi_level_percent": {"O 2p": 59, "Rh 4d": 38, "Ga 4p": 1, "the rest": 2}, "states_at_the_fermi_level_per_eV_per_atom_of_its_element": {"Ga 4s": 0.003, "Ga 4p": 0.005, "Rh 4d": 0.24, "O 2p": 0.093}}, "ground_state": {"method": "r²SCAN", "program": "our DFT code", "energy_above_hull_meV_per_atom": 96, "magnetic_order": "antiferromagnetic"}, "notes_on_the_results": {"notes": ["Within 1.5 eV of the Fermi level the density of states, per eV and atom and averaged over about 0.1 eV, is highest (0.81) at −0.65 eV. Within 1.5 eV of the Fermi level it is lowest (0.000) at the upper end of that range.", "The remaining notes are on the crystal's structure and ground state.", "The ground state leaves out spin–orbit coupling, which is strong on Rh, and can change or remove the moments, and with them the order and any gap."]}, "run_times": {"this_property": ["Our DFT code, r²SCAN single point with density of states (24 atoms, 224 k-points, 1,260-point k-mesh for the density of states, spin-polarised): 3.8 min on 16 vCPUs (Intel Xeon)."]}}